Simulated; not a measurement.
{"formula": "C7H19Cl2IrOP2", "space_group": "Pc", "property": "electric field gradients and quadrupole couplings", "method": {"name": "r²SCAN+rVV10", "program": "dft", "known_error": "These runs use's own PAW data, which differ from the ground state's."}, "notes": ["The gradients are for atoms at rest. Vzz is the tensor's principal value of largest size. A coupling is the size of eQVzz/h, for the isotope's tabulated quadrupole moment Q (Stone, IAEA, INDC(NDS)-0833, 2021). A site's number counts its element's sites in the structure's order.", "Spin–orbit coupling is left out, which can move the gradients at and beside Ir. In our tests it moved some heavy elements' by next to nothing, and Bi's in Bi₂Se₃ by over half.", "Our tests had no ²H. Where water or a CH₃, NH₃ or NH₄ group turns, a measured coupling is an average, and can be far smaller.", "The remaining notes are on the crystal's structure and ground state.", "In a crystal of molecules, the gap in r²SCAN+rVV10 was typically 35 to 45% narrower than by G₀W₀ in our tests.", "With spin–orbit coupling a gap in r²SCAN+rVV10 is usually too narrow, so it needn't be nearer the real one than the gap without."], "structure": {"cell": {"a": 6.319, "b": 13.048, "c": 9.786, "beta": 120.27}, "sites": [["Ir", "2a", -0.0017, 0.2441, 0.0008], ["H", "2a", 0.0281, 0.3489, 0.5759], ["H", "2a", 0.0454, 0.0521, 0.7445], ["H", "2a", 0.0447, 0.4762, 0.2569], ["H", "2a", 0.0423, 0.4924, 0.4362], ["H", "2a", 0.1735, 0.1718, 0.974], ["H", "2a", 0.2332, 0.1006, 0.4714], ["H", "2a", 0.2008, 0.2328, 0.4221], ["H", "2a", 0.2515, 0.0106, 0.6816], ["H", "2a", 0.2544, 0.2782, 0.7428], ["H", "2a", 0.298, 0.4623, 0.923], ["H", "2a", 0.4189, 0.1574, 0.4041], ["H", "2a", 0.5265, 0.3144, 0.6093], ["H", "2a", 0.5724, 0.1116, 0.069], ["H", "2a", 0.5626, 0.4289, 0.7173], ["H", "2a", 0.6276, 0.4296, 0.5597], ["H", "2a", 0.6923, 0.1989, 0.2284], ["H", "2a", 0.7277, 0.0627, 0.2662], ["H", "2a", 0.9342, 0.0264, 0.5406], ["H", "2a", 0.9587, 0.2249, 0.6184], ["C", "2a", 0.0594, 0.2957, 0.6705], ["C", "2a", 0.0658, 0.0031, 0.6614], ["C", "2a", 0.1001, 0.4733, 0.8584], ["C", "2a", 0.2366, 0.1571, 0.3906], ["C", "2a", 0.2606, 0.3157, 0.15], ["C", "2a", 0.6341, 0.3842, 0.6553], ["C", "2a", 0.722, 0.1248, 0.1895], ["P", "2a", 0.0067, 0.1289, 0.1877], ["P", "2a", 0.9493, 0.3508, 0.7929], ["O", "2a", 0.4256, 0.3597, 0.2477], ["Cl", "2a", 0.6665, 0.1404, 0.8052], ["Cl", "2a", 0.6983, 0.3556, 0.0257]], "relaxed_in": "r²SCAN+rVV10", "starting_structure": "a calculated one from the Open Quantum Materials Database"}, "values": {"sites": {"Ir": {"Vzz_1e21_V_per_m2": -25.8, "asymmetry": 0.35, "Vzz_axis": "towards a neighbouring P", "isotope": "191Ir", "quadrupole_coupling_size_MHz": 510, "highest_NQR_line_MHz": 260}, "H1": {"Vzz_1e21_V_per_m2": 2.72, "asymmetry": 0.01, "isotope": "2H", "quadrupole_coupling_size_MHz": 0.188, "highest_NQR_line_MHz": 0.142}, "H2": {"Vzz_1e21_V_per_m2": 2.63, "asymmetry": 0.02, "isotope": "2H", "quadrupole_coupling_size_MHz": 0.182, "highest_NQR_line_MHz": 0.137}, "H3": {"Vzz_1e21_V_per_m2": 2.63, "asymmetry": 0.02, "isotope": "2H", "quadrupole_coupling_size_MHz": 0.182, "highest_NQR_line_MHz": 0.137}, "H4": {"Vzz_1e21_V_per_m2": 2.74, "asymmetry": 0.01, "isotope": "2H", "quadrupole_coupling_size_MHz": 0.189, "highest_NQR_line_MHz": 0.142}, "H5": {"Vzz_1e21_V_per_m2": 1.58, "asymmetry": 0.05, "isotope": "2H", "quadrupole_coupling_size_MHz": 0.109, "highest_NQR_line_MHz": 0.083}, "H6": {"Vzz_1e21_V_per_m2": 2.73, "asymmetry": 0.0, "isotope": "2H", "quadrupole_coupling_size_MHz": 0.189, "highest_NQR_line_MHz": 0.142}, "H7": {"Vzz_1e21_V_per_m2": 2.72, "asymmetry": 0.01, "isotope": "2H", "quadrupole_coupling_size_MHz": 0.188, "highest_NQR_line_MHz": 0.141}, "H8": {"Vzz_1e21_V_per_m2": 2.69, "asymmetry": 0.02, "isotope": "2H", "quadrupole_coupling_size_MHz": 0.186, "highest_NQR_line_MHz": 0.14}, "H9": {"Vzz_1e21_V_per_m2": 2.59, "asymmetry": 0.02, "isotope": "2H", "quadrupole_coupling_size_MHz": 0.179, "highest_NQR_line_MHz": 0.135}, "H10": {"Vzz_1e21_V_per_m2": 2.65, "asymmetry": 0.01, "isotope": "2H", "quadrupole_coupling_size_MHz": 0.183, "highest_NQR_line_MHz": 0.138}, "H11": {"Vzz_1e21_V_per_m2": 2.73, "asymmetry": 0.0, "isotope": "2H", "quadrupole_coupling_size_MHz": 0.189, "highest_NQR_line_MHz": 0.142}, "H12": {"Vzz_1e21_V_per_m2": 2.75, "asymmetry": 0.01, "isotope": "2H", "quadrupole_coupling_size_MHz": 0.19, "highest_NQR_line_MHz": 0.143}, "H13": {"Vzz_1e21_V_per_m2": 2.7, "asymmetry": 0.01, "isotope": "2H", "quadrupole_coupling_size_MHz": 0.187, "highest_NQR_line_MHz": 0.14}, "H14": {"Vzz_1e21_V_per_m2": 2.7, "asymmetry": 0.02, "isotope": "2H", "quadrupole_coupling_size_MHz": 0.187, "highest_NQR_line_MHz": 0.141}, "H15": {"Vzz_1e21_V_per_m2": 2.67, "asymmetry": 0.03, "isotope": "2H", "quadrupole_coupling_size_MHz": 0.184, "highest_NQR_line_MHz": 0.14}, "H16": {"Vzz_1e21_V_per_m2": 2.71, "asymmetry": 0.02, "isotope": "2H", "quadrupole_coupling_size_MHz": 0.188, "highest_NQR_line_MHz": 0.142}, "H17": {"Vzz_1e21_V_per_m2": 2.64, "asymmetry": 0.01, "isotope": "2H", "quadrupole_coupling_size_MHz": 0.183, "highest_NQR_line_MHz": 0.138}, "H18": {"Vzz_1e21_V_per_m2": 2.73, "asymmetry": 0.01, "isotope": "2H", "quadrupole_coupling_size_MHz": 0.189, "highest_NQR_line_MHz": 0.142}, "H19": {"Vzz_1e21_V_per_m2": 2.73, "asymmetry": 0.01, "isotope": "2H", "quadrupole_coupling_size_MHz": 0.189, "highest_NQR_line_MHz": 0.142}, "C1": {"Vzz_1e21_V_per_m2": 0.82, "asymmetry": 0.76}, "C2": {"Vzz_1e21_V_per_m2": 0.75, "asymmetry": 0.25}, "C3": {"Vzz_1e21_V_per_m2": 0.9, "asymmetry": 0.6}, "C4": {"Vzz_1e21_V_per_m2": 0.56, "asymmetry": 0.4}, "C5": {"Vzz_1e21_V_per_m2": -6.28, "asymmetry": 0.04}, "C6": {"Vzz_1e21_V_per_m2": 0.96, "asymmetry": 0.05}, "C7": {"Vzz_1e21_V_per_m2": 0.95, "asymmetry": 0.14}, "P1": {"Vzz_1e21_V_per_m2": -5.64, "asymmetry": 0.14}, "P2": {"Vzz_1e21_V_per_m2": -4.95, "asymmetry": 0.1}, "O": {"Vzz_1e21_V_per_m2": -0.42, "asymmetry": 0.56, "isotope": "17O", "quadrupole_coupling_size_MHz": 0.261, "highest_NQR_line_MHz": 0.074}, "Cl1": {"Vzz_1e21_V_per_m2": 17.9, "asymmetry": 0.03, "isotope": "35Cl", "quadrupole_coupling_size_MHz": 35.3, "highest_NQR_line_MHz": 17.7}, "Cl2": {"Vzz_1e21_V_per_m2": 16.7, "asymmetry": 0.05, "isotope": "35Cl", "quadrupole_coupling_size_MHz": 33.1, "highest_NQR_line_MHz": 16.5}}}, "ground_state": {"method": "r²SCAN+rVV10", "program": "dft", "energy_above_hull_meV_per_atom": 44, "magnetic_order": "none"}, "notes_on_the_results": {"notes": ["By Löwdin's projections in the DFT code, Ir's d orbitals hold 7.73 electrons, and dxy + dx²−y² − (dxz + dyz)/2 − dz² is −0.15, with z along the axis of Vzz. These counts move charge from anions to cations, so they compare only between sites with like neighbours, and to about 0.03 electron. A positive imbalance makes Vzz more positive, but uneven p orbitals, which aren't counted, often outweigh it.", "The gradient at Ir is less sure than the known error says."]}, "run_times": {"this_property": ["r²SCAN+rVV10 single point with electric field gradients (64 atoms, 60 k-points): 2.1 min on 4 vCPUs (Intel Xeon).", "r²SCAN+rVV10 single point (64 atoms, 60 k-points): 82 s on 16 vCPUs (Intel Xeon).", "Together these used 30 vCPU-minutes."]}}